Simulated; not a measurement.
{"formula": "Ca3LaIr2", "space_group": "C2/m", "property": "electric field gradients and quadrupole couplings", "method": {"name": "r²SCAN", "program": "dft", "known_error": "These runs use's own PAW data, which differ from the ground state's."}, "notes": ["The gradients are for atoms at rest. Vzz is the tensor's principal value of largest size. A coupling is the size of eQVzz/h, for the isotope's tabulated quadrupole moment Q (Stone, IAEA, INDC(NDS)-0833, 2021). A site's number counts its element's sites in the structure's order.", "Spin–orbit coupling is left out, which can move the gradients at and beside Ir. In our tests it moved some heavy elements' by next to nothing, and Bi's in Bi₂Se₃ by over half."], "caution": "Some of these results are doubtful; see the notes after them.", "structure": {"cell": {"a": 19.922, "b": 4.148, "c": 8.268, "beta": 111.79}, "sites": [["Ca", "4i", 0.0251, 0, 0.3332], ["Ca", "4i", 0.3217, 0, 0.5622], ["Ca", "4i", 0.3993, 0, 0.9933], ["La", "4i", 0.1891, 0, 0.798], ["Ir", "4i", 0.203, 0, 0.2012], ["Ir", "4i", 0.4289, 0, 0.3815]], "relaxed_in": "r²SCAN", "starting_structure": "a calculated one from the Alexandria database"}, "values": {"sites": {"Ca1": {"Vzz_1e21_V_per_m2": -2.15, "asymmetry": 0.42, "isotope": "43Ca", "quadrupole_coupling_size_MHz": 2.12, "highest_NQR_line_MHz": 0.447}, "Ca2": {"Vzz_1e21_V_per_m2": -2.39, "asymmetry": 0.52, "isotope": "43Ca", "quadrupole_coupling_size_MHz": 2.36, "highest_NQR_line_MHz": 0.492}, "Ca3": {"Vzz_1e21_V_per_m2": 1.8, "asymmetry": 0.7, "isotope": "43Ca", "quadrupole_coupling_size_MHz": 1.78, "highest_NQR_line_MHz": 0.361}, "La": {"Vzz_1e21_V_per_m2": 6.63, "asymmetry": 0.24, "isotope": "139La", "quadrupole_coupling_size_MHz": 33.0, "highest_NQR_line_MHz": 7.03}, "Ir1": {"Vzz_1e21_V_per_m2": -9.37, "asymmetry": 0.61, "Vzz_axis": "towards a neighbouring La", "isotope": "191Ir", "quadrupole_coupling_size_MHz": 185, "highest_NQR_line_MHz": 98.1}, "Ir2": {"Vzz_1e21_V_per_m2": -12.0, "asymmetry": 0.58, "Vzz_axis": "towards a neighbouring Ir", "isotope": "191Ir", "quadrupole_coupling_size_MHz": 236, "highest_NQR_line_MHz": 124}}}, "ground_state": {"method": "r²SCAN", "program": "dft", "energy_above_hull_meV_per_atom": 31, "magnetic_order": "none"}, "notes_on_the_results": {"notes": ["By Löwdin's projections in the DFT code, Ir1's d orbitals hold 8.32 electrons, and dxy + dx²−y² − (dxz + dyz)/2 − dz² is +0.01, with z along the axis of Vzz; Ir2's d orbitals hold 8.30 electrons, and dxy + dx²−y² − (dxz + dyz)/2 − dz² is +0.11, with z along the axis of Vzz. These counts move charge from anions to cations, so they compare only between sites with like neighbours, and to about 0.03 electron. A positive imbalance makes Vzz more positive, but uneven p orbitals, which aren't counted, often outweigh it.", "The gradient at Ir1 and Ir2 is less sure than the known error says.", "At Ca1, Ca2, Ca3 and La, a coarser mesh of k-points may change the gradient by up to a quarter, or by 0.04 × 10²¹ V/m² where it is small."]}, "run_times": {"this_property": ["r²SCAN single point with electric field gradients (12 atoms, 648 k-points): 3.4 min on 4 vCPUs (Intel Xeon).", "r²SCAN single point with electric field gradients on a coarser k-mesh as a check (12 atoms, 288 k-points): 37 s on 4 vCPUs (AMD EPYC).", "r²SCAN single point (12 atoms, 288 k-points): 20 s on 16 vCPUs (AMD EPYC).", "Together these used 21 vCPU-minutes."]}}